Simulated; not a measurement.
{"formula": "La3Zn3Ge2SbO14", "space_group": "P321", "property": "Raman spectrum", "method": {"name": "harmonic modes at Γ, from force constants, Born charges and Raman tensors by perturbation theory in r²SCAN, with Placzek's formula for a powder's areas at 532 nm and 300 K, off resonance", "program": "The DFT code, with our own scripts for the modes, their symmetries and their areas", "known_error": "In our tests on 40 insulators, half of 110 measured Raman lines were met within 1.4%, and nine in ten within 7%; none of those crystals had an imaginary mode at Γ."}, "notes": ["Strongest means of largest area. Widths aren't calculated, and a narrow line may stand taller.", "Only a few kinds of bond are examined in naming a mode's motion, so it may also stretch others.", "Stability away from Γ wasn't calculated.", "The values leave out spin–orbit coupling.", "The remaining notes are on the crystal's structure and ground state.", "The gap in r²SCAN is typically 20 to 30% too narrow, by our tests."], "caution": "Some of these results are doubtful; see the notes after them.", "structure": {"cell": {"a": 8.328, "c": 5.238}, "sites": [["La", "3e", 0.4214, 0, 0], ["Zn", "3f", 0.7633, 0, 0.5], ["Ge", "2d", "1/3", "2/3", 0.5501], ["Sb", "1a", 0, 0, 0], ["O", "2d", "1/3", "2/3", 0.2169], ["O", "6g", 0.0837, 0.2238, 0.2192], ["O", "6g", 0.1516, 0.681, 0.6993]], "relaxed_in": "r²SCAN", "starting_structure": "a calculated one from the Materials Project"}, "values": {"lines_allowed_by_symmetry": 32, "strongest_line_cm-1": null, "strongest_line_percent_of_area": null, "strongest_line_efficiency_1e-9_per_cm_per_sr": null, "total_efficiency_1e-9_per_cm_per_sr": null, "lines": [{"frequency_cm-1": 84, "symmetry": "E", "area_percent_of_strongest": null, "kinetic_energy_and_motion": "La 58%, Zn 22%"}, {"frequency_cm-1": 90, "symmetry": "E", "area_percent_of_strongest": null, "kinetic_energy_and_motion": "La 61%, Zn 18%"}, {"frequency_cm-1": 105, "symmetry": "E", "area_percent_of_strongest": null, "kinetic_energy_and_motion": "La 38%, Zn 18%, O 18%"}, {"frequency_cm-1": 112, "symmetry": "E", "area_percent_of_strongest": null, "kinetic_energy_and_motion": "Zn 33%, La 26%, Ge 22%"}, {"frequency_cm-1": 115, "symmetry": "A1", "area_percent_of_strongest": null, "kinetic_energy_and_motion": "La 72%, Zn 17%"}, {"frequency_cm-1": 149, "symmetry": "A1", "area_percent_of_strongest": null, "kinetic_energy_and_motion": "O 57%, Ge 32%"}, {"frequency_cm-1": 151, "symmetry": "E", "area_percent_of_strongest": null, "kinetic_energy_and_motion": "O 51%, Zn 21%"}, {"frequency_cm-1": 171, "symmetry": "E", "area_percent_of_strongest": null, "kinetic_energy_and_motion": "O 39%, Ge 29%, La 23%"}, {"frequency_cm-1": 182, "symmetry": "E", "area_percent_of_strongest": null, "kinetic_energy_and_motion": "O 38%, La 21%, Zn 19%"}, {"frequency_cm-1": 188, "symmetry": "A1", "area_percent_of_strongest": null, "kinetic_energy_and_motion": "Zn 55%, O 23%, La 21%"}, {"frequency_cm-1": 214, "symmetry": "E", "area_percent_of_strongest": null, "kinetic_energy_and_motion": "Zn 68%, O 23%"}, {"frequency_cm-1": 219, "symmetry": "A1", "area_percent_of_strongest": null, "kinetic_energy_and_motion": "O 70%, Ge 26%"}, {"frequency_cm-1": 220, "symmetry": "E", "area_percent_of_strongest": null, "kinetic_energy_and_motion": "O 70%, Zn 23%"}, {"frequency_cm-1": 248, "symmetry": "E", "area_percent_of_strongest": null, "kinetic_energy_and_motion": "O 66%, Zn 21%"}, {"frequency_cm-1": 269, "symmetry": "A1", "area_percent_of_strongest": null, "kinetic_energy_and_motion": "O 81%"}, {"frequency_cm-1": 273, "symmetry": "E", "area_percent_of_strongest": null, "kinetic_energy_and_motion": "O 93%"}, {"frequency_cm-1": 292, "symmetry": "E", "area_percent_of_strongest": null, "kinetic_energy_and_motion": "O 62%, Sb 23%"}, {"frequency_cm-1": 325, "symmetry": "E", "area_percent_of_strongest": null, "kinetic_energy_and_motion": "O 71%, Ge 20%"}, {"frequency_cm-1": 353, "symmetry": "E", "area_percent_of_strongest": null, "kinetic_energy_and_motion": "O 83%"}, {"frequency_cm-1": 409, "symmetry": "E", "area_percent_of_strongest": null, "kinetic_energy_and_motion": "O 90%"}, {"frequency_cm-1": 433, "symmetry": "E", "area_percent_of_strongest": null, "kinetic_energy_and_motion": "O 89%"}, {"frequency_cm-1": 455, "symmetry": "E", "area_percent_of_strongest": null, "kinetic_energy_and_motion": "O 97%"}, {"frequency_cm-1": 470, "symmetry": "A1", "area_percent_of_strongest": null, "kinetic_energy_and_motion": "O 84%"}, {"frequency_cm-1": 548, "symmetry": "E", "area_percent_of_strongest": null, "kinetic_energy_and_motion": "O 95%"}, {"frequency_cm-1": 572, "symmetry": "E", "area_percent_of_strongest": null, "kinetic_energy_and_motion": "O 88%"}, {"frequency_cm-1": 597, "symmetry": "A1", "area_percent_of_strongest": null, "kinetic_energy_and_motion": "O 98%"}, {"frequency_cm-1": 656, "symmetry": "E", "area_percent_of_strongest": null, "kinetic_energy_and_motion": "O 93%"}, {"frequency_cm-1": 670, "symmetry": "A1", "area_percent_of_strongest": null, "kinetic_energy_and_motion": "O 99%"}, {"frequency_cm-1": 716, "symmetry": "E", "area_percent_of_strongest": null, "kinetic_energy_and_motion": "O 85%; stretches Ge–O"}, {"frequency_cm-1": 726, "symmetry": "A1", "area_percent_of_strongest": null, "kinetic_energy_and_motion": "O 89%; stretches Ge–O"}, {"frequency_cm-1": 749, "symmetry": "E", "area_percent_of_strongest": null, "kinetic_energy_and_motion": "O 85%; stretches Ge–O"}, {"frequency_cm-1": 782, "symmetry": "A1", "area_percent_of_strongest": null, "kinetic_energy_and_motion": "O 93%; stretches Ge–O"}], "optical_modes_by_where_symmetry_allows_them": {"Raman": "10A1", "infrared": "12A2", "Raman and infrared": "22E"}, "mean_electronic_permittivity": 3.73}, "ground_state": {"method": "r²SCAN", "program": "dft", "energy_above_hull_meV_per_atom": 3, "magnetic_order": "none"}, "notes_on_the_results": {"notes": ["By the unsettled areas, the line of largest area, at 782 cm⁻¹ and of symmetry A1, has an efficiency of 51.6 × 10⁻⁹ per cm and steradian, and 12% of the area of all the transverse lines. Together, they have 415 × 10⁻⁹ per cm and steradian.", "The line at 273 cm⁻¹ is 91% as strong as the strongest, so a small error could make them change places.", "No strongest line or area counts as a value, since the structure is unstable as calculated.", "In the vibration at 782 cm⁻¹, with the largest move of an atom taken as 0.1 Å, the first-order changes of length include −0.03 to +0.11 Å for Ge–O (1.75 to 1.76 Å long), −0.07 to −0.01 Å for Zn–O (1.91 to 2.00 Å long, and changing most at 2.00) and −0.02 to +0.01 Å for La–O (2.38 to 2.74 Å long, and changing most at 2.45).", "For the three strongest lines by the unsettled areas, the sites with at least 15% of the kinetic energy are: O3 (92%) in the A1 line at 782 cm⁻¹; O1 (44%), O3 (27%) and O2 (22%) in the E line at 273 cm⁻¹; O2 (98%) in the A1 line at 670 cm⁻¹. An element's sites are numbered in the structure's order.", "An imaginary frequency means that in r²SCAN the crystal would distort along that vibration. Moving the atoms along the vibration at 57i cm⁻¹ would lower the space group to P3.", "Polar modes are given at their transverse frequencies, with only the Raman area that is scattered within about 15 cm⁻¹ of those. Their longitudinal and oblique waves scatter at other frequencies, up to 794 cm⁻¹, and are left out of the lines, the total and the shares.", "An imaginary mode, A2 at 57i cm⁻¹, isn't Raman-active, and so isn't among the lines."]}, "run_times": {"this_property": ["r²SCAN DFPT Γ-point phonons, permittivity and Born charges with their ground state (23 atoms, 36 k-points, further k-points of its own for the field's response): 54 s on 16 vCPUs (AMD EPYC).", "r²SCAN DFPT Raman tensors and χ⁽²⁾ with their ground state (23 atoms, 12 k-points, 45-point k-mesh for the density and further k-points of its own for the field's response): 2.3 min on 16 vCPUs (Intel Xeon).", "Together these used 51 vCPU-minutes."]}}